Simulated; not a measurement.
{"formula": "CaMg4", "space_group": "Immm", "property": "electric field gradients and quadrupole couplings", "method": {"name": "r²SCAN", "program": "dft", "known_error": "In our tests on 74 crystals, 83 quadrupole couplings of various elements lay typically 10% from the measured ones, and within 25% four times in five, though small ones can be far off."}, "notes": ["The gradients are for atoms at rest. Vzz is the tensor's principal value of largest size. A coupling is the size of eQVzz/h, for the isotope's tabulated quadrupole moment Q (Stone, IAEA, INDC(NDS)-0833, 2021). A site's number counts its element's sites in the structure's order."], "caution": "Some of these results are doubtful; see the notes after them.", "values": {"sites": {"Ca": {"Vzz_1e21_V_per_m2": -0.72, "asymmetry": 0.32, "isotope": "43Ca", "quadrupole_coupling_size_MHz": 0.708, "highest_NQR_line_MHz": 0.15}, "Mg1": {"Vzz_1e21_V_per_m2": 0.94, "asymmetry": 0.46, "Vzz_axis": "along a", "isotope": "25Mg", "quadrupole_coupling_size_MHz": 4.54, "highest_NQR_line_MHz": 1.31}, "Mg2": {"Vzz_1e21_V_per_m2": 0.6, "asymmetry": 0.48, "Vzz_axis": "along a", "isotope": "25Mg", "quadrupole_coupling_size_MHz": 2.9, "highest_NQR_line_MHz": 0.835}}}, "structure": {"cell": {"a": 3.485, "b": 5.179, "c": 14.591}, "sites": [["Ca", "2a", 0, 0, 0], ["Mg", "4i", 0, 0, 0.3967], ["Mg", "4j", 0.5, 0, 0.2167]], "relaxed_in": "r²SCAN", "starting_structure": "a calculated one from the Alexandria database"}, "ground_state": {"method": "r²SCAN", "program": "dft", "energy_above_hull_meV_per_atom": 64, "magnetic_order": "none"}, "notes_on_the_results": {"notes": ["At Ca, a coarser mesh of k-points may change the gradient by up to a quarter, or by 0.04 × 10²¹ V/m² where it is small."]}, "run_times": {"this_property": ["r²SCAN single point with electric field gradients (5 atoms, 3,072 k-points): 9 s on 16 vCPUs (AMD EPYC).", "r²SCAN single point with electric field gradients (5 atoms, 1,296 k-points): 17 s on 4 vCPUs (AMD EPYC).", "Together these used 3.5 vCPU-minutes."]}}